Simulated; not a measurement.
{"formula": "C18H15BrO3", "space_group": "P2_1", "property": "electric field gradients and quadrupole couplings", "method": {"name": "r²SCAN+rVV10", "program": "dft", "known_error": "In our tests on 74 crystals, 83 quadrupole couplings of various elements lay typically 10% from the measured ones, and within 25% four times in five, though small ones can be far off."}, "notes": ["The gradients are for atoms at rest. Vzz is the tensor's principal value of largest size. A coupling is the size of eQVzz/h, for the isotope's tabulated quadrupole moment Q (Stone, IAEA, INDC(NDS)-0833, 2021). A site's number counts its element's sites in the structure's order.", "Our tests had no ²H. Where water or a CH₃, NH₃ or NH₄ group turns, a measured coupling is an average, and can be far smaller.", "The remaining notes are on the crystal's structure and ground state.", "In a crystal of molecules, the gap in r²SCAN+rVV10 was typically 35 to 45% narrower than by G₀W₀ in our tests."], "caution": "Some of these results are doubtful; see the notes after them.", "values": {"sites": {"C1": {"Vzz_1e21_V_per_m2": -3.5, "asymmetry": 0.86}, "C2": {"Vzz_1e21_V_per_m2": 2.1, "asymmetry": 0.36}, "C3": {"Vzz_1e21_V_per_m2": -4.12, "asymmetry": 0.65}, "C4": {"Vzz_1e21_V_per_m2": 4.65, "asymmetry": 0.05}, "C5": {"Vzz_1e21_V_per_m2": 2.83, "asymmetry": 0.02}, "C6": {"Vzz_1e21_V_per_m2": -2.94, "asymmetry": 0.19}, "C7": {"Vzz_1e21_V_per_m2": -0.98, "asymmetry": 0.74}, "C8": {"Vzz_1e21_V_per_m2": 1.82, "asymmetry": 0.55}, "C9": {"Vzz_1e21_V_per_m2": 1.86, "asymmetry": 0.77}, "C10": {"Vzz_1e21_V_per_m2": 2.59, "asymmetry": 0.25}, "C11": {"Vzz_1e21_V_per_m2": -1.08, "asymmetry": 0.37}, "C12": {"Vzz_1e21_V_per_m2": 3.1, "asymmetry": 0.88}, "C13": {"Vzz_1e21_V_per_m2": 2.6, "asymmetry": 0.46}, "C14": {"Vzz_1e21_V_per_m2": 2.44, "asymmetry": 0.22}, "C15": {"Vzz_1e21_V_per_m2": 2.99, "asymmetry": 0.19}, "C16": {"Vzz_1e21_V_per_m2": 3.27, "asymmetry": 0.05}, "C17": {"Vzz_1e21_V_per_m2": 3.16, "asymmetry": 0.02}, "C18": {"Vzz_1e21_V_per_m2": 2.81, "asymmetry": 0.15}, "H1": {"Vzz_1e21_V_per_m2": 2.85, "asymmetry": 0.07, "isotope": "2H", "quadrupole_coupling_size_MHz": 0.197, "highest_NQR_line_MHz": 0.151}, "H2": {"Vzz_1e21_V_per_m2": 2.68, "asymmetry": 0.09, "isotope": "2H", "quadrupole_coupling_size_MHz": 0.185, "highest_NQR_line_MHz": 0.143}, "H3": {"Vzz_1e21_V_per_m2": 2.86, "asymmetry": 0.13, "isotope": "2H", "quadrupole_coupling_size_MHz": 0.198, "highest_NQR_line_MHz": 0.155}, "H4": {"Vzz_1e21_V_per_m2": 2.78, "asymmetry": 0.1, "isotope": "2H", "quadrupole_coupling_size_MHz": 0.192, "highest_NQR_line_MHz": 0.149}, "H5": {"Vzz_1e21_V_per_m2": 2.91, "asymmetry": 0.09, "isotope": "2H", "quadrupole_coupling_size_MHz": 0.201, "highest_NQR_line_MHz": 0.155}, "H6": {"Vzz_1e21_V_per_m2": 2.94, "asymmetry": 0.07, "isotope": "2H", "quadrupole_coupling_size_MHz": 0.203, "highest_NQR_line_MHz": 0.156}, "H7": {"Vzz_1e21_V_per_m2": 2.67, "asymmetry": 0.08, "isotope": "2H", "quadrupole_coupling_size_MHz": 0.184, "highest_NQR_line_MHz": 0.142}, "H8": {"Vzz_1e21_V_per_m2": 2.77, "asymmetry": 0.02, "isotope": "2H", "quadrupole_coupling_size_MHz": 0.191, "highest_NQR_line_MHz": 0.145}, "H9": {"Vzz_1e21_V_per_m2": 2.64, "asymmetry": 0.02, "isotope": "2H", "quadrupole_coupling_size_MHz": 0.183, "highest_NQR_line_MHz": 0.138}, "H10": {"Vzz_1e21_V_per_m2": 2.86, "asymmetry": 0.05, "isotope": "2H", "quadrupole_coupling_size_MHz": 0.197, "highest_NQR_line_MHz": 0.15}, "H11": {"Vzz_1e21_V_per_m2": 2.9, "asymmetry": 0.05, "isotope": "2H", "quadrupole_coupling_size_MHz": 0.201, "highest_NQR_line_MHz": 0.153}, "H12": {"Vzz_1e21_V_per_m2": 2.88, "asymmetry": 0.05, "isotope": "2H", "quadrupole_coupling_size_MHz": 0.199, "highest_NQR_line_MHz": 0.152}, "H13": {"Vzz_1e21_V_per_m2": 2.64, "asymmetry": 0.01, "isotope": "2H", "quadrupole_coupling_size_MHz": 0.182, "highest_NQR_line_MHz": 0.137}, "H14": {"Vzz_1e21_V_per_m2": 2.84, "asymmetry": 0.07, "isotope": "2H", "quadrupole_coupling_size_MHz": 0.196, "highest_NQR_line_MHz": 0.151}, "H15": {"Vzz_1e21_V_per_m2": 2.76, "asymmetry": 0.08, "isotope": "2H", "quadrupole_coupling_size_MHz": 0.191, "highest_NQR_line_MHz": 0.147}, "O1": {"Vzz_1e21_V_per_m2": 17.2, "asymmetry": 0.7, "isotope": "17O", "quadrupole_coupling_size_MHz": 10.7, "highest_NQR_line_MHz": 2.97}, "O2": {"Vzz_1e21_V_per_m2": 15.1, "asymmetry": 0.26, "isotope": "17O", "quadrupole_coupling_size_MHz": 9.33, "highest_NQR_line_MHz": 2.76}, "O3": {"Vzz_1e21_V_per_m2": -15.5, "asymmetry": 0.16, "isotope": "17O", "quadrupole_coupling_size_MHz": 9.59, "highest_NQR_line_MHz": 2.86}, "Br": {"Vzz_1e21_V_per_m2": 75.7, "asymmetry": 0.12, "Vzz_axis": "towards a neighbouring C", "isotope": "79Br", "quadrupole_coupling_size_MHz": 565, "highest_NQR_line_MHz": 283}}}, "structure": {"cell": {"a": 6.161, "b": 9.113, "c": 13.609, "beta": 101.7}, "sites": [["C", "2a", -0.0032, 0, 0.3707], ["C", "2a", 0.0108, 0.9394, 0.0323], ["C", "2a", 0.0401, 0.2445, 0.6678], ["C", "2a", 0.0802, 0.4172, 0.1743], ["C", "2a", 0.0612, 0.9519, 0.1361], ["C", "2a", 0.1423, 0.8545, 0.9821], ["C", "2a", 0.2069, 0.7434, 0.3495], ["C", "2a", 0.2002, 0.0126, 0.3513], ["C", "2a", 0.2429, 0.8796, 0.1929], ["C", "2a", 0.2754, 0.2547, 0.4381], ["C", "2a", 0.2954, 0.8822, 0.3069], ["C", "2a", 0.3268, 0.7834, 0.0398], ["C", "2a", 0.3227, 0.1509, 0.3691], ["C", "2a", 0.3764, 0.7949, 0.1432], ["C", "2a", 0.3855, 0.3879, 0.4508], ["C", "2a", 0.401, 0.8179, 0.6712], ["C", "2a", 0.4519, 0.9203, 0.6036], ["C", "2a", 0.4882, 0.1841, 0.3156], ["H", "2a", 0.0438, 0.5207, 0.8281], ["H", "2a", 0.0571, 0.5351, 0.1615], ["H", "2a", 0.0947, 0.5868, 0.6019], ["H", "2a", 0.0836, 0.3926, 0.2528], ["H", "2a", 0.1325, 0.4965, 1.0093], ["H", "2a", 0.1533, 0.23, 0.4828], ["H", "2a", 0.2348, 0.3813, 0.1543], ["H", "2a", 0.2597, 0.6435, 0.3173], ["H", "2a", 0.2697, 0.7404, 0.431], ["H", "2a", 0.2781, 0.8435, 0.7155], ["H", "2a", 0.3468, 0.4666, 0.5045], ["H", "2a", 0.366, 1.0245, 0.594], ["H", "2a", 0.4753, 0.881, 0.332], ["H", "2a", 0.4742, 0.6069, 0.7393], ["H", "2a", 0.52, 0.7378, 0.1856], ["O", "2a", 0.1042, 0.8381, 0.8816], ["O", "2a", 0.1334, 0.376, 0.6499], ["O", "2a", 0.1629, 0.1426, 0.6928], ["Br", "2a", 0.4846, 0.1706, 0.0251]], "relaxed_in": "r²SCAN+rVV10", "starting_structure": "a measured one from the Crystallography Open Database"}, "ground_state": {"method": "r²SCAN+rVV10", "program": "dft", "energy_above_hull_meV_per_atom": 229, "magnetic_order": "none"}, "notes_on_the_results": {"notes": ["Among the atoms of Br, Vzz lies along 2 different directions.", "By Löwdin's projections, Br's p orbital along the axis of Vzz holds 1.19 electrons, and the two across it 1.94 each on average. These counts move charge from anions to cations, so they compare only between sites with like neighbours, and to about 0.03 electron. In our tests such counts followed large changes of a gradient, but not always those of about 10%.", "Where the asymmetry is near 1, Vzz's sign and axis say little.", "The remaining notes are on the crystal's structure and ground state.", "Its volume ends 7% smaller than in the measured structure from which it began. The calculation leaves out thermal and zero-point expansion."]}, "run_times": {"this_property": ["r²SCAN+rVV10 single point with electric field gradients (74 atoms, 48 k-points): 56 s on 16 vCPUs (Intel Xeon).", "r²SCAN+rVV10 single point (74 atoms, 48 k-points): 64 s on 16 vCPUs (AMD EPYC).", "Together these used 32 vCPU-minutes."]}}